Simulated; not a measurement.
{"formula": "Y3SbO7", "space_group": "Cmcm", "property": "vacancy", "of": {"defect": "Sb vacancy", "charge": 0}, "method": {"name": "r²SCAN supercell, relaxed in a fixed cell", "program": "dft", "known_error": "In 25 pure metals the vacancy's energy was 0.3 eV from the measured one on average and up to 1.1 eV off, and five vacancies other than O's in compounds with a gap were 0.2 to 1.1 eV too low; no alloy or metallic compound was checked, and of magnetic compounds only two oxides, whose O vacancies were 0.3 and 0.9 eV too high."}, "notes": ["It is in a supercell of 88 atoms that repeats every 10.5 Å.", "In the compound the chemical potential of Sb is at most its element's, and wherever it is lower, the vacancy costs less by as much.", "Only the neutral defect was calculated, though in a crystal with a gap a charged one may cost less.", "The values leave out spin–orbit coupling.", "The remaining notes are on the crystal's structure and ground state.", "The gap in r²SCAN is typically 20 to 30% too narrow, by our tests."], "caution": "Some of these results are doubtful; see the notes after them.", "structure": {"cell": {"a": 7.422, "b": 10.495, "c": 7.462}, "sites": [["Y", "4a", 0, 0, 0], ["Y", "8g", 0.2343, 0.2656, 0.25], ["Sb", "4b", 0, 0.5, 0], ["O", "4c", 0, 0.1376, 0.25], ["O", "4c", 0, 0.4322, 0.25], ["O", "4c", 0, 0.8703, 0.25], ["O", "16h", 0.1959, 0.3755, 0.5299]], "relaxed_in": "r²SCAN", "starting_structure": "a calculated one from the Materials Project"}, "values": {"formation_energy_with_its_atom_put_in_its_element_eV": 10.93, "the_same_with_no_atom_moved_eV": 14.14, "element_as": "rhombohedral Sb (space group R-3m)", "change_of_net_moment_muB": 3.0}, "ground_state": {"method": "r²SCAN", "program": "dft", "energy_above_hull_meV_per_atom": 0, "magnetic_order": "none"}, "notes_on_the_results": {"notes": ["Relaxing moves the nearest atoms: 6 O by between 0.06 Å inwards and 0.24 Å outwards. That counts only the distance from the site, and the whole move is up to 0.92 Å. The distances that shorten by 0.4 Å or more, to under 3.6 Å, are 1 O–O from 2.91 to 1.31 Å, 4 O–Y from 4.03 to 3.29 Å, 2 O–Y from 4.21 to 3.55 Å, 2 O–O from 3.39 to 2.83 Å and 2 O–O from 3.57 to 3.12 Å.", "The crystal's gap in r²SCAN is 3.84 eV, and the vacancy leaves 2.0 empty states in it, about 1.2 eV above the valence band, and 1.0 empty states in it, about 1.7 eV above the valence band. Its filled levels lie up to about 0.2 eV above the valence band.", "Many real oxides, nitrides and halides trap a hole on one or two anions beside a cation's vacancy, and a functional without exact exchange tends to spread it. So such a vacancy's empty levels may lie much deeper in the gap, and nothing here shows that it is a shallow acceptor.", "A learned potential (PET-OMat) gave DFT its first guess. It also pushed the atoms around this vacancy to look for other minima, and the lowest that it reached in that way led DFT to a higher form. Eight further starting structures for DFT had a new bond or two between the vacancy's anions, or one anion moved into the empty site. One of the first kind gave the lowest form. Also relaxed: the same site from a starting structure with an anion in the empty site, 0.13 eV higher (its largest move is O's 1.84 Å and its shortest new contact is O–O at 1.32 Å); the same site from a pushed guess, 0.31 eV higher (its largest move is O's 1.61 Å and its shortest new contact is O–O at 1.31 Å); the same site from a starting structure with bonded anions, 0.52 eV higher (its largest move is O's 0.72 Å, its shortest new contact is O–O at 1.24 Å and its highest filled level lies about 0.3 eV above the valence band); the same site from a starting structure with an anion in the empty site, 1.01 eV higher; the same site from a starting structure with bonded anions, 1.29 eV higher; the same site from a starting structure with bonded anions, 1.62 eV higher; the same site from the undistorted crystal, 1.97 eV higher; the same site from a starting structure with bonded anions, 2.14 eV higher.", "The remaining notes are on the crystal's structure and ground state.", "Learned potentials relaxed some other structures of this formula and put them higher, and DFT didn't calculate them, so one may still be lower."]}, "run_times": {"this_property": ["The learned potential PET-OMat, relaxations of a supercell with a vacancy (87 atoms, 1 defect position): 77 s on 16 vCPUs (Intel Xeon).", "r²SCAN relaxation in a fixed cell, 21 runs (9 k-points): from 29 s (87 atoms, 7 steps) to 3.7 min (87 atoms, spin-polarised, 18 steps) on 16 vCPUs (AMD EPYC), summing to 33 min.", "r²SCAN single point, 27 runs (87 atoms, spin-polarised): from 23 s to 2.7 min (both of those: 9 k-points) on 16 vCPUs, summing to 26 min.", "r²SCAN single point, 2 runs (22 atoms): 10 s (36 k-points) and 13 s (64 k-points) on 4 vCPUs (AMD EPYC).", "Together these used 16 vCPU-hours.", "Its runs, timed or not, include those on the perfect crystal, but not any shared ones behind its element's energy."]}}